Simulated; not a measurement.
{"property": "hyperfine couplings of a paramagnetic defect, as ESR and ENDOR would see them", "host": "α-quartz SiO₂", "formula": "SiO2", "defect": "an interstitial H next to an interstitial O", "symbol": "H_i–O_i", "charge": 0, "spin_S": "1/2", "method": "Every coupling is calculated by DFT, and not measured, in the plane-wave PAW program VASP 6.6.1 (a patched build), with the tensors as in Szász, Hornos, Marsman and Gali (Phys. Rev. B 88, 075202). Each is under its method's name: the screened hybrid HSE06; DD-PBE0, an unscreened hybrid with a share of 1/ε∞ = 0.417 of exact exchange (with ε∞ from r²SCAN in our DFT code); the meta-GGA r²SCAN; or the GGA PBEsol. With less exact exchange a trapped carrier tends to spread further. The cell has 144 sites, on r²SCAN's lattice from our DFT code, with the Γ point alone, a cutoff of 400 eV and the PAW files H, O and Si_GW. The starting structure and the spin came from an earlier search over sites, shapes and spins, in r²SCAN and HSE06 in our DFT code. HSE06 relaxed it at that spin, aiming at forces under 0.05 eV/Å. Each method was then made self-consistent at that one structure and spin, from HSE06's orbitals. The contact term includes VASP's perturbative term for the core's polarisation at O, which VASP finds with a GGA's potential in every method. It leaves out the frozen core's polarisation at Si. The calculation is scalar-relativistic, with no spin–orbit coupling, and so has no g shift and no orbital term. It has no vibrations either. Nuclear spins, moments and abundances are from EasySpin's table, after Stone (IAEA INDC(NDS)-0658 and 0650).", "lab_check": "For nuclei other than transition-metal guests' own, the method passed its check against 73 measured couplings of 45 centres: HSE06's median error in a coupling's size was 7%, with 65 within 30%. DD-PBE0's was 7%, r²SCAN's 10% and PBEsol's 19%. HSE06's median error in 16 measured quadrupole couplings' sizes was 8%, and 58 of 71 centres had the point group of their source's model. Signs weren't checked, and many of the measured values were read from abstracts or from others' tables. Another 8 measured centres have no finished calculation.", "known_error": "In tests in HSE06 on a few centres, the largest coupling of the atom with the most spin changed by up to 7% in a cell twice as large (5 centres, in SiC, AlN, Si₃N₄ and HfO₂), by up to 3% with a higher cutoff and finer grids (9 centres), and by under 1% when relaxed further (10). In the first two of those tests, weaker couplings changed by up to 11% and 6%. All of those were at the Γ point. For five more centres in smaller cells of InGaZnO₄, In₂O₃ and ZnO, three of them at a mean-value point, the higher cutoff and finer grids changed none by over 4%. In narrower gaps the spin reaches further, and the errors are larger: for Se⁺ in Si, in PBEsol, 512 sites on a mesh changed the nearest Si's coupling by about 20%, and a weaker one by over a factor of two. Each PAW file was tested on a few small radicals or free ions, against all-electron X2C in PySCF in the same functional, with the coupling's operator by our own code. Each isotope below has VASP's error in a for the worst test with s-like spin, and for the worst with pure p or d spin, whose a comes from polarisation alone, where there was such a test. Those errors are percentages of the all-electron HSE06 value, and a positive one lies on the side away from zero. With p or d spin, much of r²SCAN's and PBEsol's difference from HSE06 in a is this error in the core's treatment, so b and the atoms' spins compare the functionals more fairly. The field gradients weren't tested in that way. Quadrupole couplings of B, Zn, Ga, Ge and In may be somewhat off. Searching 61 defects again, with three times the random moves, found a lower state at 7 of their 183 stable charges (4%).", "definitions": "Couplings are for H = S·A·I, with the state's whole spin S, and include the sign of the isotope's magnetic moment. The isotropic part a is the contact term. The axial part b is half of the dipolar principal value of largest size, so an axial tensor has a + 2b along its axis and a − b across it. At g = 2, 28.0 MHz splits a line by 1 mT. Vzz is the electric field gradient's principal value of largest size, and η is |Vxx − Vyy|/|Vzz|. In the methods other than HSE06, b and Vzz are from the principal values whose axes lie nearest to HSE06's. An atom's spin is the net spin, in electrons, of all the space that is nearer to it than to any other atom, so a vacancy's is shared among its neighbours. The parts by angular momentum are those within its PAW sphere, which misses much of a diffuse orbital and can take in some of a neighbour's. Places are in Å from the defect's middle. They and the axes are in the Cartesian frame of the primitive cell below. A small v is a vacancy.", "structure_in_HSE06": {"in_words": "One O lies between the sites, with 1 H at 0.98 Å, 1 Si at 1.95 Å and 4 O at 2.08 to 2.49 Å. One H lies between the sites, with 1 O at 0.98 Å. Those two atoms are 0.98 Å apart.", "atoms_as_element_x_y_z_spin": ["O -0.22 0.42 0.11 0.69", "H 0.22 -0.42 -0.11 0.02", "O 1.62 -1.71 -0.38 0.00", "Si -0.97 1.28 -1.47 -0.01", "O -1.87 -0.08 -1.05 0.25", "O 1.93 0.50 0.97 0.06"]}, "spin_on_all_atoms_by_element": {"HSE06": {"H": 0.01, "O": 1.0, "Si": -0.01}, "DD-PBE0": {"H": 0.01, "O": 1.0, "Si": -0.02}, "r²SCAN": {"H": 0.01, "O": 1.0, "Si": -0.01}, "PBEsol": {"H": 0.01, "O": 0.99, "Si": -0.01}}, "isotopes": {"¹⁷O": {"I": "5/2", "γ/2π_MHz/T": -5.774, "Q_barn": -0.0256, "natural_abundance_percent": 0.038, "tests_on_radicals": {"with s-like spin": {"all_electron_a_in_HSE06_MHz": -275, "VASP's_error_percent": {"HSE06": 3, "r²SCAN": 15, "PBEsol": 6}}, "with pure p spin": {"all_electron_a_in_HSE06_MHz": -58.8, "VASP's_error_percent": {"HSE06": 5, "r²SCAN": 69, "PBEsol": 19}}, "VASP's_error_in_b_in_HSE06_percent": 2}}, "¹H": {"I": "1/2", "γ/2π_MHz/T": 42.577, "natural_abundance_percent": 99.9885, "tests_on_radicals": {"with s-like spin": {"all_electron_a_in_HSE06_MHz": 1440, "VASP's_error_percent": {"HSE06": 0, "r²SCAN": 1, "PBEsol": 0}}}}, "²⁹Si": {"I": "1/2", "γ/2π_MHz/T": -8.465, "natural_abundance_percent": 4.6832, "tests_on_radicals": {"with s-like spin": {"all_electron_a_in_HSE06_MHz": -416, "VASP's_error_percent": {"HSE06": 1, "r²SCAN": -5, "PBEsol": 2}}, "with pure p spin": {"all_electron_a_in_HSE06_MHz": -145, "VASP's_error_percent": {"HSE06": 3, "r²SCAN": -15, "PBEsol": 8}}, "VASP's_error_in_b_in_HSE06_percent": -1}}}, "about_the_shells": "No symmetry was imposed on the runs. The approximate point group has those of the crystal's operations that keep the nearby atoms within 0.07 Å (0.2 Å in a flexible network, if its bonds match), and the main spins and their couplings within 15%, in HSE06 or on a mesh if one was run. Spins and tensors are averaged over it, since the supercell and its k-point often have less symmetry than the defect. Where they split like nuclei by more than that, the group found is too low. A shell is the nuclei of one element that lie about as far from the defect's middle and whose principal values match within about 5% of the largest, by symmetry or by chance. Its values are their mean, and its place, neighbours and axis are those of one of them. Only the defect's own atoms, those with the most spin and the most strongly coupled are given, and none that lies nearly as close to the defect's image in the next cell. The values are for one frozen structure, whose spin can be gathered on fewer atoms than ESR finds. A real centre that hops or tunnels between like distortions shows their average, and one on another of the host's sites may differ.", "approximate_point_group": "C1", "shells": [{"nucleus": "¹⁷O", "count": 1, "role": "the defect's own and the one with the most spin in HSE06", "place_Å": "-0.22 0.42 0.11", "neighbours": "1 H at 0.98 Å and 1 Si at 1.95 Å", "spin_on_each_atom": {"HSE06": 0.688, "DD-PBE0": 0.741, "r²SCAN": 0.66, "PBEsol": 0.6}, "spin_in_its_sphere_in_HSE06": {"s": 0.011, "p": 0.618}, "isotropic_a_MHz": {"HSE06": -47.9, "DD-PBE0": -62.6, "r²SCAN": -88.8, "PBEsol": -26.9}, "core's_part_of_a_in_HSE06_MHz": 102, "axial_b_MHz": {"HSE06": -121, "DD-PBE0": -129, "r²SCAN": -117, "PBEsol": -104}, "principal_values_in_HSE06_MHz": [-289, 73.4, 72.2], "axis_of_b_in_HSE06": "0.88 0.36 0.32", "quadrupole_coupling_eQVzz/h_MHz": {"HSE06": 10.6, "DD-PBE0": 11.3, "r²SCAN": 10.2, "PBEsol": 9.1}, "η_in_HSE06": 0.7}, {"nucleus": "¹H", "count": 1, "role": "the defect's own", "place_Å": "0.22 -0.42 -0.11", "from_the_nearest_atom_with_the_most_spin_Å": 0.98, "neighbours": "1 O at 0.98 Å", "spin_on_each_atom": {"HSE06": 0.015, "DD-PBE0": 0.015, "r²SCAN": 0.013, "PBEsol": 0.015}, "spin_in_its_sphere_in_HSE06": {"s": -0.012, "p": 0.006}, "isotropic_a_MHz": {"HSE06": -50.8, "DD-PBE0": -59.0, "r²SCAN": -51.0, "PBEsol": -39.4}, "axial_b_MHz": {"HSE06": 35.7, "DD-PBE0": 38.7, "r²SCAN": 34.3, "PBEsol": 31.0}, "principal_values_in_HSE06_MHz": [-105, -67.6, 20.6], "axis_of_b_in_HSE06": "-0.46 0.86 0.21"}, {"nucleus": "¹⁷O", "count": 1, "place_Å": "-1.87 -0.08 -1.05", "from_the_nearest_atom_with_the_most_spin_Å": 2.08, "neighbours": "2 Si at 1.64 to 1.68 Å", "spin_on_each_atom": {"HSE06": 0.247, "DD-PBE0": 0.214, "r²SCAN": 0.259, "PBEsol": 0.28}, "spin_in_its_sphere_in_HSE06": {"s": 0.006, "p": 0.218}, "isotropic_a_MHz": {"HSE06": -30.1, "DD-PBE0": -38.2, "r²SCAN": -41.0, "PBEsol": -18.9}, "core's_part_of_a_in_HSE06_MHz": 37.5, "axial_b_MHz": {"HSE06": -44.6, "DD-PBE0": -40.0, "r²SCAN": -46.2, "PBEsol": -47.6}, "principal_values_in_HSE06_MHz": [-119, 14.7, 14.2], "axis_of_b_in_HSE06": "0.77 0.13 0.62", "quadrupole_coupling_eQVzz/h_MHz": {"HSE06": 4.36, "DD-PBE0": 4.12, "r²SCAN": 4.27, "PBEsol": 4.41}, "η_in_HSE06": 0.86}, {"nucleus": "¹⁷O", "count": 1, "place_Å": "1.93 0.50 0.97", "from_the_nearest_atom_with_the_most_spin_Å": 2.32, "neighbours": "2 Si at 1.60 to 1.61 Å", "spin_on_each_atom": {"HSE06": 0.061, "DD-PBE0": 0.051, "r²SCAN": 0.073, "PBEsol": 0.087}, "spin_in_its_sphere_in_HSE06": {"s": 0.004, "p": 0.053}, "isotropic_a_MHz": {"HSE06": -31.6, "DD-PBE0": -32.7, "r²SCAN": -35.7, "PBEsol": -29.8}, "core's_part_of_a_in_HSE06_MHz": 8.68, "axial_b_MHz": {"HSE06": -11.3, "DD-PBE0": -9.83, "r²SCAN": -13.2, "PBEsol": -14.8}, "principal_values_in_HSE06_MHz": [-54.2, -20.3, -20.1], "axis_of_b_in_HSE06": "0.90 0.01 0.44", "quadrupole_coupling_eQVzz/h_MHz": {"HSE06": -5.63, "DD-PBE0": -5.81, "r²SCAN": -5.31, "PBEsol": -5.13}, "η_in_HSE06": 0.16}, {"nucleus": "²⁹Si", "count": 1, "place_Å": "-0.97 1.28 -1.47", "from_the_nearest_atom_with_the_most_spin_Å": 1.95, "neighbours": "5 O at 1.63 to 1.95 Å", "spin_on_each_atom": {"HSE06": -0.01, "DD-PBE0": -0.012, "r²SCAN": -0.01, "PBEsol": -0.007}, "spin_in_its_sphere_in_HSE06": {"s": -0.003, "p": -0.005, "d": -0.002}, "isotropic_a_MHz": {"HSE06": 23.6, "DD-PBE0": 26.4, "r²SCAN": 21.1, "PBEsol": 17.8}, "axial_b_MHz": {"HSE06": -0.76, "DD-PBE0": -0.84, "r²SCAN": -0.71, "PBEsol": -0.61}, "principal_values_in_HSE06_MHz": [24.4, 24.2, 22.0], "axis_of_b_in_HSE06": "0.73 0.32 0.60"}, {"nucleus": "²⁹Si", "count": 1, "place_Å": "-2.63 -0.74 0.24", "from_the_nearest_atom_with_the_most_spin_Å": 2.68, "neighbours": "4 O at 1.60 to 1.64 Å", "spin_on_each_atom": {"HSE06": -0.004, "DD-PBE0": -0.005, "r²SCAN": -0.003, "PBEsol": -0.001}, "spin_in_its_sphere_in_HSE06": {"s": -0.001, "p": -0.002}, "isotropic_a_MHz": {"HSE06": 5.93, "DD-PBE0": 6.77, "r²SCAN": 6.06, "PBEsol": 4.26}, "axial_b_MHz": {"HSE06": -0.77, "DD-PBE0": -0.64, "r²SCAN": -0.84, "PBEsol": -1.01}, "principal_values_in_HSE06_MHz": [6.89, 6.52, 4.39], "axis_of_b_in_HSE06": "0.90 0.33 -0.28"}, {"nucleus": "²⁹Si", "count": 1, "place_Å": "1.56 1.64 2.05", "from_the_nearest_atom_with_the_most_spin_Å": 2.9, "neighbours": "4 O at 1.60 to 1.61 Å", "spin_on_each_atom": {"HSE06": -0.001, "DD-PBE0": -0.002, "r²SCAN": -0.001, "PBEsol": -0.001}, "spin_in_its_sphere_in_HSE06": {"p": -0.001}, "isotropic_a_MHz": {"HSE06": 2.11, "DD-PBE0": 1.89, "r²SCAN": 2.63, "PBEsol": 2.77}, "axial_b_MHz": {"HSE06": -0.55, "DD-PBE0": -0.57, "r²SCAN": -0.55, "PBEsol": -0.52}, "principal_values_in_HSE06_MHz": [2.75, 2.57, 1.01], "axis_of_b_in_HSE06": "0.55 0.42 0.73"}, {"nucleus": "²⁹Si", "count": 1, "place_Å": "2.73 -0.67 0.24", "from_the_nearest_atom_with_the_most_spin_Å": 3.14, "neighbours": "4 O at 1.59 to 1.63 Å", "spin_on_each_atom": {"HSE06": 0.001, "DD-PBE0": 0.0, "r²SCAN": 0.001, "PBEsol": 0.002}, "spin_in_its_sphere_in_HSE06": {"d": 0.001}, "isotropic_a_MHz": {"HSE06": 2.0, "DD-PBE0": 1.94, "r²SCAN": 2.47, "PBEsol": 2.23}, "axial_b_MHz": {"HSE06": 0.34, "DD-PBE0": 0.32, "r²SCAN": 0.37, "PBEsol": 0.42}, "principal_values_in_HSE06_MHz": [2.69, 2.0, 1.32]}], "agreement_between_methods": {"about": "Each is against HSE06. The overlap is 1 − Σ|s − s′|/Σ(|s| + |s′|) over all atoms, and is 1 where their spins are the same. The counts and the mean are over the shells above that have a principal value of 5 MHz or more in HSE06, and the mean is of the changes' sizes, in the principal value whose axis lies nearest to that of HSE06's largest.", "DD-PBE0": {"overlap_of_the_atoms'_spins": 0.95, "shells_with_the_same_sign_of_a": "6 of 6", "same_strongest_shell": true, "mean_change_in_the_largest_principal_value_percent": 8}, "r²SCAN": {"overlap_of_the_atoms'_spins": 0.97, "shells_with_the_same_sign_of_a": "6 of 6", "same_strongest_shell": true, "mean_change_in_the_largest_principal_value_percent": 9}, "PBEsol": {"overlap_of_the_atoms'_spins": 0.92, "shells_with_the_same_sign_of_a": "6 of 6", "same_strongest_shell": true, "mean_change_in_the_largest_principal_value_percent": 15}}, "host_crystal": {"space_group": "P3_221", "primitive_cell_Å": ["4.9192 0.0000 0.0000", "-2.4596 4.2602 0.0000", "0.0000 0.0000 5.4160"], "supercell_matrix": [[-2, 1, 0], [-2, -3, 0], [2, 1, 2]], "nearest_image_Å": 13}, "run_times": ["a rough start in PBEsol or PBEsol+U, an HSE06 relaxation, and the couplings in HSE06 and then in the three other methods, in VASP (146 atoms): 5,749 s on 16 vCPUs (AMD EPYC)."]}